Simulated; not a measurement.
{"formula": "SrY2Si3O10", "space_group": "P-1", "property": "dielectric response", "method": {"name": "r²SCAN perturbation theory, at 0 K", "program": "dft", "known_error": "In our tests against measurements, in r²SCAN, electronic permittivities of main-group and closed-shell compounds were typically 4% too high (65 crystals), and static ones under 20 were 4% off (85, mostly measured at room temperature)."}, "notes": ["The indices and the reflectance, at normal incidence, hold well below the gap and above the vibrations, and the polarisability is by Clausius and Mossotti's relation. A single permittivity is a mean over directions, and the single index and the reflectance follow from the mean electronic permittivity. The principal indices are listed lowest first, and the birefringence is their spread.", "Tensors have x along a and y in the plane of a and b, and a Born tensor is that of the atom at its site's listed position, with a row for each direction of the field. An element's sites are numbered in the structure's order.", "The listed frequencies are harmonic, at Γ and transverse, with each degenerate set given once. Stability away from Γ wasn't calculated.", "The remaining notes are on the crystal's structure and ground state.", "The gap in r²SCAN is typically 20 to 30% too narrow, by our tests."], "structure": {"cell": {"a": 6.763, "b": 6.901, "c": 9.281, "alpha": 72.31, "beta": 86.39, "gamma": 88.05}, "sites": [["Sr", "2i", 0.0977, 0.4057, 0.3179], ["Y", "2i", 0.3406, 0.237, 0.6903], ["Y", "2i", 0.3609, 0.7458, 0.9927], ["Si", "2i", 0.1651, 0.8583, 0.3319], ["Si", "2i", 0.1726, 0.2272, 0.0412], ["Si", "2i", 0.3791, 0.755, 0.6273], ["O", "2i", 0.0303, 0.2781, 0.618], ["O", "2i", 0.0329, 0.7088, 0.0371], ["O", "2i", 0.1153, 0.0855, 0.2195], ["O", "2i", 0.2397, 0.8859, 0.4883], ["O", "2i", 0.2698, 0.5445, 0.7169], ["O", "2i", 0.3184, 0.3994, 0.0656], ["O", "2i", 0.3226, 0.1029, 0.9546], ["O", "2i", 0.3308, 0.7427, 0.2506], ["O", "2i", 0.3862, 0.8945, 0.7404], ["O", "2i", 0.4116, 0.2929, 0.4482]], "relaxed_in": "r²SCAN", "starting_structure": "a measured one from the Crystallography Open Database"}, "values": {"static_permittivity": 9.76, "electronic_permittivity": 3.04, "ionic_permittivity": 6.72, "refractive_index": 1.74, "principal_refractive_indices": [1.734, 1.743, 1.757], "birefringence": 0.023, "reflectance_below_the_gap": 0.074, "electronic_polarisability_Å3_per_formula_unit": 19.9, "static_permittivity_tensor": [[9.4, 0.58, -0.55], [0.58, 9.17, -0.67], [-0.55, -0.67, 10.7]], "electronic_permittivity_tensor": [[3.07, -0.02, -0.02], [-0.02, 3.02, 0.02], [-0.02, 0.02, 3.05]], "born_charges_e": [{"site": "Sr", "mean": 2.5, "tensor": [[2.58, -0.15, 0.02], [-0.15, 2.44, 0.03], [0.02, -0.01, 2.48]]}, {"site": "Y1", "mean": 3.75, "tensor": [[3.73, -0.17, 0.08], [-0.22, 3.77, 0.1], [0.12, -0.02, 3.76]]}, {"site": "Y2", "mean": 3.8, "tensor": [[3.91, 0.11, -0.26], [0.06, 3.78, -0.04], [-0.1, -0.04, 3.7]]}, {"site": "Si1", "mean": 3.25, "tensor": [[3.27, 0.2, -0.1], [-0.03, 3.08, -0.25], [0, -0.02, 3.4]]}, {"site": "Si2", "mean": 3.23, "tensor": [[3.52, -0.01, 0.22], [0.14, 3.03, -0.08], [-0.15, 0.02, 3.15]]}, {"site": "Si3", "mean": 3.24, "tensor": [[2.99, -0.07, -0.08], [0.19, 3.32, 0.19], [-0.11, 0.25, 3.4]]}, {"site": "O1", "mean": -1.98, "tensor": [[-2.69, -0.26, 0.04], [-0.24, -1.62, 0.07], [0.06, 0.04, -1.62]]}, {"site": "O2", "mean": -1.96, "tensor": [[-2.99, 0.05, -0.24], [0.11, -1.33, 0.09], [-0.17, 0.08, -1.55]]}, {"site": "O3", "mean": -1.88, "tensor": [[-1.26, 0.09, 0.03], [0.08, -2.04, 0.74], [0.06, 0.67, -2.36]]}, {"site": "O4", "mean": -1.85, "tensor": [[-1.72, -0.04, -0.67], [-0.01, -1.34, -0.01], [-0.65, -0.11, -2.49]]}, {"site": "O5", "mean": -1.98, "tensor": [[-1.77, -0.14, 0.14], [-0.17, -2.6, 0.19], [0.17, 0.27, -1.58]]}, {"site": "O6", "mean": -2.05, "tensor": [[-2.1, -0.19, 0.13], [-0.37, -2.56, -0.02], [0.14, -0.01, -1.48]]}, {"site": "O7", "mean": -2.04, "tensor": [[-1.85, 0.18, 0.14], [0.22, -2.26, -0.22], [0.19, -0.19, -2.02]]}, {"site": "O8", "mean": -2.0, "tensor": [[-2.28, 0.12, 0.16], [0.16, -1.67, -0.34], [0.1, -0.38, -2.03]]}, {"site": "O9", "mean": -2.07, "tensor": [[-1.2, -0.02, -0.02], [-0.03, -2.61, -0.25], [-0.02, -0.32, -2.4]]}, {"site": "O10", "mean": -1.97, "tensor": [[-2.13, 0.31, 0.39], [0.25, -1.4, -0.2], [0.35, -0.23, -2.37]]}], "infrared_active_frequencies_cm-1": [77, 102, 114, 123, 142, 150, 180, 189, 194, 208, 212, 218, 221, 242, 258, 276, 286, 296, 299, 339, 346, 368, 396, 404, 427, 445, 469, 470, 511, 513, 533, 539, 558, 671, 705, 826, 869, 886, 913, 934, 956, 995, 1001, 1024, 1043], "permittivity_that_each_adds": [0.26, 0.32, 0.21, 0.65, 0.03, 0.1, 0.25, 0.16, 0.33, 0.66, 0.39, 0.31, 0.19, 0.27, 0.12, 0.43, 0.11, 0.06, 0.11, 0.06, 0.04, 0.05, 0.04, 0.06, 0.05, 0.14, 0.18, 0.15, 0.04, 0.09, 0.02, 0.07, 0.02, 0.02, 0.01, 0.1, 0.11, 0.02, 0.09, 0.09, 0.06, 0.05, 0.08, 0.05, 0.02], "other_optical_frequencies_cm-1": [59, 76, 94, 103, 124, 131, 140, 148, 164, 181, 186, 193, 202, 213, 217, 225, 240, 253, 273, 297, 303, 306, 349, 363, 378, 392, 412, 432, 447, 481, 486, 501, 514, 538, 554, 563, 672, 700, 853, 871, 888, 930, 941, 968, 985, 1002, 1014, 1026], "highest_polar_longitudinal_frequency_cm-1": 1094}, "ground_state": {"method": "r²SCAN", "program": "dft", "energy_above_hull_meV_per_atom": 0, "magnetic_order": "none"}, "notes_on_the_results": {"notes": ["Of the 6.72 that the ions add to the mean permittivity, 0.66 comes from the vibration at 208 cm⁻¹ (kinetic energy 71% O and 20% Y) and 0.65 from that at 123 cm⁻¹ (46% Sr, 26% O and 21% Y). The lowest vibration that adds 0.1 or more is at 77 cm⁻¹ (37% Y, 28% Sr and 26% O), and adds 0.26. The polar vibrations' mean frequency, weighted by what each adds and taken over inverse squares, is 176 cm⁻¹.", "The lowest optical vibration's kinetic energy is 51% Y, 26% O and 17% Sr, and the highest one's 78% O and 22% Si.", "The structure's symmetry forbids piezoelectricity."]}, "run_times": {"this_property": ["r²SCAN DFPT Γ-point phonons, permittivity and Born charges with their ground state (32 atoms, 24 k-points, further k-points of its own for the field's response): 86 s on 16 vCPUs (AMD EPYC)."]}}